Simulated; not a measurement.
{"title": "Electromigration barriers: the Al adatom on Al3Ta(101)", "crystal": {"formula": "Al3Ta", "structure": "D022", "space group": "I4/mmm (139)", "r²SCAN conventional cell's edges in Å, and its angles": [3.835, 3.835, 8.504, 90.0, 90.0, 90.0]}, "face": "An ideal cut, bare and relaxed, with no search for a reconstruction or segregation. It has Al outermost. Of this plane's 4 ideal cuts it's the lowest in r²SCAN, at the exact composition. Those cuts are all between whole layers. A face with only part of its top layer wasn't among them, and can be lower.", "method": "Plane-wave PAW DFT, in a periodic slab of 88 atoms, 8.7 Å thick, with its lowest layers held, about 15 Å of vacuum and a dipole correction, at the perfect crystal's lattice at 0 K, with no spin–orbit coupling or zero-point energy. The learned potential PET-MAD proposed the starting structures, and gives none of the values. Structures and vibrations are r²SCAN's, without spin, with 0.25 eV of Gaussian smearing and k-points about 0.26 Å⁻¹ apart. Energies are single points on an interpolated mesh that is twice as fine, extrapolated from 0.15 eV of smearing to none, each with a search for lower electronic and magnetic states at 0.41 Å⁻¹. PBEsol and RPBE take those structures, scaled to their own volumes of the crystal. The smooth cutoff's middle is 360 eV in r²SCAN and 360 eV in the others.", "lab_check": "This method missed its lab check. The main method differed from 11 measured barriers of a metal's own adatom, on faces of Al, Cu, Ir, Rh and W, by 22% on average (9 too high), and gave no value for 1 more. Our limit for passing is 20%. Vacancies, formation energies and compounds' faces are unchecked.", "our_tests": "In r²SCAN, on pure metals, larger slabs moved 47 defects' easiest barriers on average by 5% of their mean size (0.29 eV at most, and 8 by over 10%), their formation energies by 10% (0.22 eV, and 22), and 39 activation energies by 4% (0.28 eV, and 7). Denser k-points moved barriers and activation energies by under 1% on average, and δD's prefactor by up to twofold. Compounds' faces weren't tested so. A search can miss a lower form or route. ", "about": "As this defect travels it carries 1 Al atom with it. A migration barrier is the highest saddle of the lowest route found on which the defect advances without end, over the lowest form that has the same atoms, which needn't lie on that route. How much it carries depends on its number too, so the activation energy adds its formation energy, with atoms taken from or given to the bulk. That is an effective energy at 300 °C, with the chemical potentials that the bulk's single defects set at the exact composition. δD is its number per area in equilibrium, with its vibrations' entropy, times its diffusion coefficient and an atom's volume, on a terrace with no steps or thermal expansion. Neither δD nor the activation energy is given where it forms for under 0.15 eV in this slab, since a face with so cheap a defect wouldn't stay as it was cut. Rates are from classical harmonic transition-state theory, with the forms in equilibrium with each other, and are poor for barriers under about 0.15 eV. All methods use r²SCAN's vibrations of all the free atoms, in which any mode under 0.9 THz counts as that, but for a saddle's unstable one. Diffusion is that of a walk on the listed hops. A hop with no prefactor of its own takes that of r²SCAN's limiting one, and a form with no vibrations of its own takes the entropy of r²SCAN's lowest. The walk's count of parallel paths can be threefold off. The temperatures stand for a working chip, an accelerated test and the hottest step in making its wiring, at zero pressure. The current's force isn't calculated here. Lengths are in Å, volumes in Å³, charges in e and moments in μB. Bader charges are rough, and are left out where the program found their basins unstable.", "search": {"about": "The potential tried the extra atom's hops, alone and in exchange with a neighbour. The defect could have at most two further misplaced atoms or empty sites, within about 5 Å, and no deeper than 1.6 Å. That width left out its displaced neighbours. A second search, from another seed, went on from the first. It sought no saddle over 7 eV. r²SCAN screened the likely hops by single points, and refined the lowest routes by climbing-image elastic bands.", "on the potential": {"forms": 2, "elastic bands": 15}, "in r²SCAN": {"single points": 8, "relaxations": 1, "elastic bands": 2}}, "supercell": [[7.6705, -9.3292, 0.0], [7.6705, 9.3292, 0.0], [0.0, 0.0, 24.0]], "top layers of the clean face, in r²SCAN": {"Al": {"mean Bader charge": 0.1}}, "forms, with energies over each method's lowest": [{"form": 1, "energy, eV": {"r²SCAN": 0.0, "PBEsol": 0.0, "RPBE": 0.0}, "in r²SCAN": {"parts": [{"part": "Al adatom", "height over the top": 0.68, "straight beneath": "Al, 5.9 down", "neighbours": {"Al": "2 at 2.60, 1 at 2.73, 1 at 2.75, 2 at 2.81"}, "Bader charge": -0.21}], "structure": {"elements, in order": "Al24Ta8Al49Ta8", "positions": [[3.8353, 0.4269, 6.5], [9.5881, -6.9642, 7.374], [3.8353, 4.3032, 8.2481], [7.6705, 0.4269, 6.5], [5.7529, 2.365, 7.374], [7.6705, 4.3032, 8.2481], [9.5882, 5.0915, 6.5], [7.6705, 7.0296, 7.374], [1.9176, -0.3614, 8.2481], [9.5882, -4.2377, 6.5], [7.6705, -2.2996, 7.374], [9.5882, -0.3614, 8.2481], [11.5058, 0.4269, 6.5], [9.5881, 2.365, 7.374], [11.5058, 4.3032, 8.2481], [5.7529, -4.2377, 6.5], [3.8353, -2.2996, 7.374], [5.7529, -0.3614, 8.2481], [5.7529, 5.0915, 6.5], [11.5058, -2.2996, 7.374], [13.4234, -0.3614, 8.2481], [7.6705, -8.9023, 6.5], [5.7529, -6.9642, 7.374], [7.6705, -5.026, 8.2481], [3.8353, 1.5767, 9.1221], [7.6705, 1.5767, 9.1221], [9.5881, 6.2413, 9.1221], [9.5882, -3.0879, 9.1221], [11.5058, 1.5767, 9.1221], [5.7529, -3.0879, 9.1221], [5.7529, 6.2413, 9.1221], [7.6705, -7.7525, 9.1221], [9.5881, -5.8041, 9.9866], [1.9178, 0.7681, 10.8527], [3.8492, 2.7461, 11.7411], [1.9174, 1.9508, 13.3743], [3.9488, 3.965, 14.4503], [3.8182, 1.1819, 15.1684], [5.7607, 3.5229, 9.9872], [5.7589, 0.7924, 10.8868], [7.6735, 2.7435, 11.7774], [5.7592, 1.9793, 13.4962], [7.7083, 3.8788, 14.5787], [7.6867, 1.2192, 15.1996], [7.661, 8.1838, 9.988], [7.6773, 5.4574, 10.8683], [1.9177, -1.9146, 11.738], [7.7098, 6.6473, 13.4508], [1.9176, -0.8556, 14.5201], [9.588, 5.8515, 15.199], [7.6706, -1.1422, 10.0035], [7.6643, -3.8609, 10.886], [9.5881, -1.9334, 11.7932], [7.6797, -2.6892, 13.5304], [9.5884, -0.7823, 14.6136], [9.5877, -3.5272, 15.2569], [9.5882, 3.5162, 9.9905], [9.5883, 0.7818, 10.8928], [11.5028, 2.7433, 11.7774], [9.5885, 1.9728, 13.4871], [11.4671, 3.8787, 14.5788], [11.4903, 1.2187, 15.1998], [3.8449, -1.1454, 9.9881], [3.8285, -3.872, 10.8683], [5.756, -1.917, 11.7859], [3.7961, -2.6816, 13.451], [5.7579, -0.7814, 14.5858], [5.6411, -3.4052, 15.1678], [11.5056, -1.1423, 10.0035], [11.5117, -3.8607, 10.8862], [13.4202, -1.9172, 11.7857], [11.4964, -2.6894, 13.5306], [13.4196, -0.7822, 14.5856], [5.8647, 5.9237, 15.1677], [5.7449, -5.8064, 9.9873], [13.4173, 0.7924, 10.8867], [7.6565, -6.583, 11.741], [13.4172, 1.9791, 13.4965], [7.5562, -5.3636, 14.4512], [7.688, -8.1477, 15.1688], [1.9169, 3.1383, 15.8545], [7.6799, -9.3004, 12.6408], [3.8261, 0.0288, 12.641], [5.7822, 4.6905, 12.6356], [5.723, -4.6389, 12.6359], [7.6671, 0.0112, 12.6673], [9.5881, 4.6787, 12.6232], [9.5879, -4.6623, 12.6197], [11.5096, 0.0107, 12.6673]]}}}], "hops, with energies likewise": [{"hop": 1, "from form": 1, "to form": 1, "moves": ["Al goes 2.43 Å, from off the sites to Al's site", "Al goes 2.43 Å, from Al's site to off the sites"], "saddle, eV": {"r²SCAN": 0.84, "PBEsol": 0.82, "RPBE": 0.75}, "r²SCAN Vineyard prefactor from form 1, THz": 17.0}, {"hop": 2, "from form": 1, "to form": 1, "moves": ["Al goes 2.83 Å, from off the sites to Al's site", "Al goes 2.79 Å, from Al's site to off the sites"], "saddle, eV": {"r²SCAN": 1.34, "PBEsol": 1.21, "RPBE": 1.13}, "r²SCAN Vineyard prefactor from form 1, THz": 27.0}], "directions": {"along [010]": {"the hops in one period of r²SCAN's route, each in some orientation and sense": [1], "limiting hop": {"r²SCAN": 1, "PBEsol": 1, "RPBE": 1}, "migration barrier, eV": {"r²SCAN": 0.84, "PBEsol": 0.82, "RPBE": 0.75, "spread": "0.09 eV, or 11% of their mean size"}, "rates": {"r²SCAN unstable mode, i THz": 0.8, "r²SCAN Vineyard prefactor from form 1, in the fixed cell, THz": 17.0, "log10 of the passages over one such saddle each way, per second, over the number of defects in the lowest form": {"100 °C": {"r²SCAN": 1.9, "PBEsol": 2.2, "RPBE": 3.2, "spread": 1.3}, "300 °C": {"r²SCAN": 5.9, "PBEsol": 6.1, "RPBE": 6.7, "spread": 0.8}, "400 °C": {"r²SCAN": 7.0, "PBEsol": 7.1, "RPBE": 7.7, "spread": 0.7}}}, "log10 of the defect's own diffusion coefficient at 300 °C, in cm²/s": {"r²SCAN": -9.0, "PBEsol": -8.8, "RPBE": -8.2}, "limiting saddle, in r²SCAN": {"moving atoms": [{"element": "Al", "off the straight line": 0.11, "neighbours": {"Al": "2 at 2.59, 1 at 2.66, 1 at 2.71, 1 at 3.01, 1 at 3.04", "Ta": "1 at 3.09"}}, {"element": "Al", "off the straight line": 0.12, "neighbours": {"Al": "1 at 2.58, 1 at 2.60, 1 at 2.68, 1 at 2.71, 1 at 3.01, 1 at 3.13", "Ta": "1 at 3.04"}}], "structure": {"elements, in order": "Al24Ta8Al49Ta8", "positions": [[3.8353, 0.4269, 6.5], [9.5882, -6.9642, 7.374], [3.8353, 4.3032, 8.2481], [7.6705, 0.4269, 6.5], [5.7529, 2.365, 7.374], [7.6705, 4.3032, 8.2481], [9.5882, 5.0915, 6.5], [7.6705, 7.0296, 7.374], [1.9176, -0.3614, 8.2481], [9.5882, -4.2377, 6.5], [7.6705, -2.2996, 7.374], [9.5882, -0.3614, 8.2481], [11.5058, 0.4269, 6.5], [9.5882, 2.365, 7.374], [11.5058, 4.3032, 8.2481], [5.7529, -4.2377, 6.5], [3.8353, -2.2996, 7.374], [5.7529, -0.3614, 8.2481], [5.7529, 5.0915, 6.5], [11.5058, -2.2996, 7.374], [13.4234, -0.3614, 8.2481], [7.6705, -8.9023, 6.5], [5.7529, -6.9642, 7.374], [7.6705, -5.026, 8.2481], [3.8353, 1.5767, 9.1221], [7.6705, 1.5767, 9.1221], [9.5882, 6.2413, 9.1221], [9.5882, -3.0879, 9.1221], [11.5058, 1.5767, 9.1221], [5.7529, -3.0879, 9.1221], [5.7529, 6.2413, 9.1221], [7.6705, -7.7525, 9.1221], [9.5768, -5.8025, 9.9914], [1.9123, 0.7592, 10.8411], [3.8375, 2.7742, 11.7178], [1.9373, 1.9491, 13.308], [5.3027, 3.4467, 15.3846], [3.8377, 1.1885, 15.1073], [5.7646, 3.5263, 9.9904], [5.7586, 0.7595, 10.8416], [7.6956, 2.7559, 11.7489], [5.738, 1.9474, 13.3113], [7.795, 3.9601, 14.5411], [7.5514, 1.2853, 15.1574], [7.6593, 8.1822, 9.9955], [7.6738, 5.4665, 10.8838], [1.9179, -1.9206, 11.7539], [7.6973, 6.6397, 13.4964], [1.9261, -0.8535, 14.522], [9.6583, 5.8855, 15.2138], [7.6818, -1.1475, 9.9966], [7.6676, -3.8623, 10.8857], [9.5915, -1.9285, 11.8019], [7.6432, -2.6892, 13.502], [9.5836, -0.7574, 14.5947], [9.5005, -3.3865, 15.2612], [9.5968, 3.5194, 9.9858], [9.5892, 0.7836, 10.8942], [11.505, 2.7398, 11.7846], [9.5846, 1.9766, 13.5111], [11.5032, 3.885, 14.5908], [11.5035, 1.2265, 15.2025], [3.8356, -1.1508, 9.975], [3.8343, -3.8787, 10.8647], [5.7523, -1.9209, 11.7562], [3.8333, -2.6892, 13.4542], [5.7447, -0.849, 14.5276], [5.6729, -3.4395, 15.2141], [11.5056, -1.1425, 10.009], [11.506, -3.8576, 10.9198], [13.4209, -1.9266, 11.7992], [11.5097, -2.7215, 13.5452], [13.4286, -0.752, 14.5923], [5.8574, 5.9616, 15.2724], [5.7438, -5.8096, 9.9862], [13.4225, 0.784, 10.8939], [7.6451, -6.5732, 11.7495], [13.4248, 1.9776, 13.5119], [7.5339, -5.3593, 14.5336], [7.7952, -8.0371, 15.1534], [2.2977, 3.3999, 15.4337], [7.687, -9.2984, 12.6674], [3.8353, 0.0221, 12.6141], [5.7876, 4.6819, 12.6523], [5.7274, -4.6452, 12.6256], [7.655, 0.0283, 12.6672], [9.6097, 4.6831, 12.627], [9.5563, -4.6491, 12.6557], [11.506, 0.0117, 12.6696]]}}}, "across [010]": {"the hops in one period of r²SCAN's route, each in some orientation and sense": [2], "limiting hop": {"r²SCAN": 2, "PBEsol": 2, "RPBE": 2}, "migration barrier, eV": {"r²SCAN": 1.34, "PBEsol": 1.21, "RPBE": 1.13, "spread": "0.21 eV, or 17% of their mean size"}, "rates": {"r²SCAN unstable mode, i THz": 3.1, "r²SCAN Vineyard prefactor from form 1, in the fixed cell, THz": 27.0, "log10 of the passages over one such saddle each way, per second, over the number of defects in the lowest form": {"100 °C": {"r²SCAN": -4.6, "PBEsol": -3.0, "RPBE": -1.8, "spread": 2.8}, "300 °C": {"r²SCAN": 1.7, "PBEsol": 2.8, "RPBE": 3.5, "spread": 1.8}, "400 °C": {"r²SCAN": 3.4, "PBEsol": 4.4, "RPBE": 5.0, "spread": 1.6}}}, "log10 of the defect's own diffusion coefficient at 300 °C, in cm²/s": {"r²SCAN": -12.7, "PBEsol": -11.6, "RPBE": -10.8}, "limiting saddle, in r²SCAN": {"moving atoms": [{"element": "Al", "off the straight line": 0.48, "neighbours": {"Al": "1 at 2.58, 1 at 2.63, 1 at 2.71, 1 at 2.77, 1 at 3.27"}}, {"element": "Al", "off the straight line": 0.17, "neighbours": {"Al": "1 at 2.47, 2 at 2.58", "Ta": "1 at 2.90"}}], "structure": {"elements, in order": "Al24Ta8Al49Ta8", "positions": [[3.8353, 0.4269, 6.5], [9.5882, -6.9642, 7.374], [3.8353, 4.3032, 8.2481], [7.6705, 0.4269, 6.5], [5.7529, 2.365, 7.374], [7.6705, 4.3032, 8.2481], [9.5882, 5.0915, 6.5], [7.6705, 7.0296, 7.374], [1.9176, -0.3614, 8.2481], [9.5882, -4.2377, 6.5], [7.6705, -2.2996, 7.374], [9.5882, -0.3614, 8.2481], [11.5058, 0.4269, 6.5], [9.5882, 2.365, 7.374], [11.5058, 4.3032, 8.2481], [5.7529, -4.2377, 6.5], [3.8353, -2.2996, 7.374], [5.7529, -0.3614, 8.2481], [5.7529, 5.0915, 6.5], [11.5058, -2.2996, 7.374], [13.4234, -0.3614, 8.2481], [7.6705, -8.9023, 6.5], [5.7529, -6.9642, 7.374], [7.6705, -5.026, 8.2481], [3.8353, 1.5767, 9.1221], [7.6705, 1.5767, 9.1221], [9.5882, 6.2413, 9.1221], [9.5882, -3.0879, 9.1221], [11.5058, 1.5767, 9.1221], [5.7529, -3.0879, 9.1221], [5.7529, 6.2413, 9.1221], [7.6705, -7.7525, 9.1221], [9.5852, -5.8171, 9.9949], [1.9133, 0.7631, 10.8654], [3.8572, 2.7513, 11.7614], [1.9118, 1.9635, 13.3757], [3.8064, 3.895, 14.5275], [3.8105, 1.2407, 15.1705], [5.7544, 3.5252, 9.9814], [5.7584, 0.7979, 10.8789], [7.6508, 2.7579, 11.7606], [5.7598, 1.9998, 13.5236], [7.6765, 3.8868, 14.575], [7.7418, 1.2255, 15.1902], [7.6696, 8.1915, 9.9896], [7.6741, 5.4615, 10.8731], [1.9071, -1.9189, 11.7591], [7.6702, 6.6304, 13.523], [2.092, -0.8741, 14.478], [9.6541, 5.8079, 15.2161], [7.6649, -1.1422, 9.9883], [7.6636, -3.8713, 10.886], [9.5693, -1.9106, 11.7545], [7.6903, -2.6873, 13.5134], [9.5694, -0.7926, 14.5726], [9.6573, -3.4523, 15.2079], [9.5983, 3.5206, 10.0017], [9.5703, 0.8009, 10.8664], [11.5369, 2.7461, 11.8121], [9.5504, 2.0054, 13.4217], [11.5217, 3.8729, 14.5915], [11.3419, 1.2473, 15.1502], [3.8422, -1.1496, 9.9933], [3.845, -3.8846, 10.8872], [5.7669, -1.9177, 11.7773], [3.848, -2.7098, 13.4547], [5.7732, -0.7828, 14.5727], [5.7164, -3.4191, 15.201], [11.5017, -1.14, 9.9923], [11.5124, -3.8762, 10.8609], [13.4378, -1.9086, 11.7501], [11.466, -2.7247, 13.4163], [13.0977, -0.9348, 14.4608], [5.6557, 5.7789, 15.2035], [5.7511, -5.8084, 9.9979], [13.425, 0.7955, 10.8958], [7.6492, -6.5973, 11.7791], [13.4761, 1.9263, 13.5808], [7.7361, -5.3491, 14.5706], [7.511, -9.538, 15.5677], [1.2304, 1.9357, 15.9129], [7.6728, -9.3183, 12.683], [3.8545, 0.0189, 12.6253], [5.7684, 4.699, 12.6339], [5.7736, -4.6608, 12.6868], [7.6627, 0.0243, 12.6461], [9.5797, 4.6965, 12.6433], [9.5985, -4.6415, 12.604], [11.4616, 0.0301, 12.6116]]}}}}, "for reference, copper's adatom on (111), calculated alike": {"migration barrier, eV": {"r²SCAN": 0.05, "PBEsol": 0.05, "RPBE": 0.05}, "activation energy, with its formation, eV": {"r²SCAN": 0.94, "PBEsol": 0.99, "RPBE": 0.75}}, "doubts": ["Some of these results are doubtful; see the notes after them."], "notes_on_the_results": {"doubts": ["In r²SCAN the Al adatom on (101) forms for under 0.15 eV, so in equilibrium this face wouldn't stay as it was cut."]}, "run_times": ["r²SCAN relaxation of the crystal, and its stresses in each functional, in the DFT code (4 atoms): 84 s on 16 vCPUs (AMD EPYC).", "r²SCAN relaxation of the clean face in the DFT code (11 atoms): 13 s on 16 vCPUs (AMD EPYC).", "r²SCAN relaxation, 2 runs (88 to 89 atoms): 9 to 12 s each on one H100.", "r²SCAN single point, with a search for lower electronic states, in the DFT code, 4 runs (88 to 89 atoms): 19 to 28 s each on one H100.", "PBEsol single point, with a search for lower electronic states, in the DFT code, 4 runs (88 to 89 atoms): 13 to 20 s each on one H100.", "RPBE single point, with a search for lower electronic states, in the DFT code, 4 runs (88 to 89 atoms): 13 to 19 s each on one H100.", "r²SCAN vibrations in the DFT code (88 atoms): 37 s on one H100.", "search for forms and paths on a learned potential, 2 runs (89 atoms): 280 to 454 s each on 16 vCPUs (AMD EPYC).", "r²SCAN single points on proposed structures in the DFT code, 3 runs (89 atoms): 7 to 19 s each on one H100.", "r²SCAN climbing-image elastic band in the DFT code, 2 runs (89 atoms): 21 to 31 s each on one H100.", "r²SCAN vibrations, for some of the atoms, in the DFT code, 11 runs (89 atoms): 54 to 78 s each on one H100."]}